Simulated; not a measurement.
{"formula": "KPrP4O12", "space_group": "C2/c", "property": "band gap under pressure", "method": {"name": "r²SCAN, from cells of slightly less and more volume with the shape and atoms relaxed, at 0 K", "program": "our DFT code", "known_error": "In our tests of r²SCAN on nine mostly stiff crystals without moments, the gap's dE/d ln V was on average 1.0 eV from the measured one and its dE/dP 7 meV per GPa, though a soft crystal's error per GPa can be many times that; none of those tests used our PAW files with 4f in the core."}, "notes": ["With 4f held in the core, the band edges are those of the other electrons, and the real crystal may have a 4f level between them.", "The remaining notes are on the crystal's structure and ground state.", "Pr is calculated as trivalent, with its 4f electrons held in the core, so their moment and levels are left out. Its PAW file is pslibrary's, regenerated with an added f projector that was set by agreement with VASP.", "Pr's filled 4f level can really lie above the anions' bands, and narrow the gap greatly.", "The gap in r²SCAN is usually too narrow, unless a real 4f level lies inside it."], "values": {"gap_slope_with_pressure_meV_per_GPa": 133, "gap_slope_with_log_volume_eV": -3.86, "least_direct_gap_slope_with_log_volume_eV": -3.86, "hydrostatic_bulk_modulus_GPa": 28.9}, "structure": {"cell": {"a": 7.928, "b": 12.493, "c": 10.704, "beta": 110.31}, "sites": [["K", "4e", 0, 0.1838, 0.25], ["Pr", "4e", 0, 0.8797, 0.25], ["P", "8f", 0.0412, 0.3293, 0.0016], ["P", "8f", 0.2156, 0.4779, 0.4414], ["O", "8f", 0.0619, 0.2458, 0.5941], ["O", "8f", 0.0705, 0.427, 0.9163], ["O", "8f", 0.0897, 0.375, 0.4248], ["O", "8f", 0.1562, 0.016, 0.4188], ["O", "8f", 0.208, 0.2976, 0.1123], ["O", "8f", 0.2182, 0.0231, 0.6719]], "relaxed_in": "r²SCAN", "starting_structure": "a calculated one from the Materials Project"}, "ground_state": {"method": "r²SCAN", "program": "our DFT code", "energy_above_hull_meV_per_atom": 0, "band_gap_eV": 6.26, "magnetic_order_without_4f_moments": "none"}, "notes_on_the_results": {"notes": ["With 2% less and more volume (steps of 0.02 in ln V), and the shape and atoms relaxed, the pressure changes by +0.62 and −0.54 GPa, which is a bulk modulus of 28.9 GPa. Each 1% of volume changes a by 0.35%, b by 0.48% and c by 0.20%, and the angles too.", "The r²SCAN gap changes by +77 meV when squeezed and by −77 meV when stretched, so dE/d ln V is −3.86 eV and dE/dP is 133.5 meV per GPa.", "The gap stays direct, so the least direct gap has nearly the same slope."]}, "run_times": {"this_property": ["Our DFT code, r²SCAN relaxation in a fixed cell, 7 runs (36 atoms, 100 k-points): from 35 s (4 steps) to 2.6 min (6 steps) on 16 vCPUs, summing to 9.4 min.", "Our DFT code, r²SCAN single point with band energies, 3 runs (36 atoms, bands at 50 k-points): from 19 s (24 k-points) to 34 s (3×3×3 k-mesh) on 16 vCPUs (Intel Xeon), summing to 85 s.", "Together these used 2.9 vCPU-hours."]}}